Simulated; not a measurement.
{"formula": "Li6CeU2N6", "space_group": "P-3", "property": "electric field gradients and quadrupole couplings", "method": {"name": "r²SCAN", "program": "dft", "known_error": "In our tests on 74 crystals, none a known magnet or with a U, 83 quadrupole couplings lay typically 10% from the measured ones, but small ones can be far off, and in four salts with nearly degenerate d orbitals Fe's Mössbauer splittings were mostly 1.6 to 3 times too large."}, "notes": ["The gradients are for atoms at rest. Vzz is the tensor's principal value of largest size. A coupling is the size of eQVzz/h, for the isotope's tabulated quadrupole moment Q (Stone, IAEA, INDC(NDS)-0833, 2021).", "Spin–orbit coupling is left out, which can move the gradients at and beside Ce and U. In our tests it moved some heavy elements' by next to nothing, and Bi's in Bi₂Se₃ by over half.", "The gradients are those of the magnetic state, whose order, uneven filling of the orbitals or slight distortion can give a site a gradient or an asymmetry that the structure's symmetry forbids. Where it makes a site's atoms differ, the largest is given. An NQR line leaves out the hyperfine field of that order, which would split it.", "The remaining notes are on the crystal's structure and ground state.", "r²SCAN leaves the 4f electron of trivalent Ce at the Fermi level, which can make an insulator a metal. A partly filled 4f shell has several states in r²SCAN, and a calculation can end in one that is up to 0.1 eV per atom above the lowest.", "A partly filled 5f shell has several states in r²SCAN, and a calculation can end in one that is up to 0.1 eV per atom above the lowest, with another gap and another ranking of the magnetic orders. In our tests, r²SCAN's volumes for metals with moments on uranium ran from 4% too small to 7% too large. In our tests against measurement, r²SCAN bound U₂N₃ too strongly, by 0.12 to 0.15 eV per atom, though it had UN's formation energy right.", "DFT can miss strong correlation in the 5f bands of uranium, so the real states at the Fermi level may be quite different.", "r²SCAN can give a metal moments that are too large, or that the real one lacks, and can choose the wrong order."], "caution": "Some of these results are doubtful; see the notes after them.", "values": {"sites": {"Li": {"Vzz_1e21_V_per_m2": 0.26, "asymmetry": 0.51, "isotope": "7Li", "quadrupole_coupling_size_MHz": 0.256, "highest_NQR_line_MHz": 0.133}, "Ce": {"Vzz_1e21_V_per_m2": null}, "U": {"Vzz_1e21_V_per_m2": null}, "N": {"Vzz_1e21_V_per_m2": -0.88, "asymmetry": 0.84, "Vzz_axis": "at 87° to its shortest bond (to Li)", "isotope": "14N", "quadrupole_coupling_size_MHz": 0.437, "highest_NQR_line_MHz": 0.419}}}, "structure": {"cell": {"a": 6.191, "c": 5.432}, "sites": [["Li", "6g", 0.0595, 0.3734, 0.4052], ["Ce", "1a", 0, 0, 0], ["U", "2d", "1/3", "2/3", 0.9778], ["N", "6g", 0.0104, 0.6489, 0.2245]], "relaxed_in": "r²SCAN", "starting_structure": "a calculated one, made by putting other elements into a structure from the Materials Project or the Crystallography Open Database and relaxing it with the learned potential PET-OMat"}, "ground_state": {"method": "r²SCAN", "program": "dft", "energy_above_hull_meV_per_atom": 2, "magnetic_order": "ferromagnetic", "kind_of_order_is_decided_in_this_method": false}, "notes_on_the_results": {"notes": ["In 10²¹ V/m², Vzz comes out as +15.6 (asymmetry 0.00) at Ce and +30.1 (asymmetry 0.00) at U. That isn't given as a value, since the f shell may be partly filled, and this calculation can't be relied on for which of its orbitals are filled.", "By Löwdin's projections, N's p orbital along the axis of Vzz holds 1.44 electrons, and the two across it 1.43 each on average. These counts move charge from anions to cations, so they compare only between sites with like neighbours, and to about 0.03 electron. In our tests an imbalance of under 0.2 electron followed the gradient poorly.", "At Li, a coarser mesh of k-points may change the gradient by up to a quarter, or by 0.04 × 10²¹ V/m² where it is small.", "Where the asymmetry is near 1, Vzz's sign and axis say little.", "The remaining notes are on the crystal's structure and ground state.", "The ground state's moments on uranium are the spins alone, without the orbital moments that spin–orbit coupling brings. The real moments on uranium, and their order, may be quite different, and in many such metals they vanish.", "The magnetic order is undecided, since the lowest states are too close to rank with confidence."]}, "run_times": {"this_property": ["r²SCAN single point with electric field gradients, 2 runs (15 atoms, spin-polarised): 2.0 min (576 k-points) and 3.3 min (1,200 k-points) on 16 vCPUs (Intel Xeon).", "r²SCAN single point (15 atoms, 576 k-points, spin-polarised): 2.7 min on 16 vCPUs (Intel Xeon).", "Together these used 2.1 vCPU-hours."]}}